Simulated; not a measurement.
{"material": "amorphous As₃₈Ge₃₂Te₃₀", "nominal_atomic_percent": {"As": 38.0, "Ge": 32.0, "Te": 30.0}, "how_its_cells_were_made": "A learned potential (a NEP) cooled 6 melts of about 100 atoms (starting temperature 1200 K) at 0.7 K/ps, under 0.3 GPa, and another, PET-MAD, annealed them. VASP, in r²SCAN+rVV10 without spin, then relaxed each glass's atoms and volume at 0 K. The melts were cooled under a load, which was chosen to bring six trial glasses near their measured densities. So fast a quench leaves more disorder than a real glass has, and the composition may really crystallise or unmix.", "cell": "Number 5 of 6. One cell's values scatter about the glass's.", "atoms_in_the_cell": {"As": 38, "Ge": 32, "Te": 30}, "structure": {"method": "A learned potential's quench, last relaxed in r²SCAN+rVV10 by our DFT code.", "cubic_cell_side_angstrom": 14.131, "positions_angstrom": {"As": [[9.64, 2.38, 3.57], [2.08, 8.03, 13.83], [10.48, 4.88, 12.61], [9.04, 3.19, 13.74], [1.48, 9.53, 9.04], [4.57, 4.57, 2.73], [10.31, 1.3, 10.8], [12.5, 10.62, 4.7], [13.71, 8.12, 13.52], [5.87, 4.78, 6.05], [7.63, 6.54, 3.67], [8.84, 5.13, 10.7], [6.8, 4.17, 3.82], [8.85, 12.09, 4.09], [7.81, 9.8, 4.24], [4.77, 5.36, 8.95], [5.54, 2.55, 7.12], [7.94, 8.8, 12.24], [12.4, 12.77, 5.85], [10.28, 8.31, 11.88], [12.31, 4.25, 0.95], [11.36, 6.08, 8.25], [9.03, 6.34, 1.63], [5.25, 12.31, 5.13], [10.85, 9.13, 5.84], [11.78, 1.14, 3.67], [14.11, 1.12, 9.65], [9.83, 10.47, 7.69], [7.19, 12.86, 9.36], [7.94, 9.04, 0.58], [12.03, 3.46, 11.21], [7.56, 1.52, 6.08], [13.1, 9.65, 9.06], [2.2, 7.41, 8.16], [8.62, 0.06, 7.74], [12.8, 4.75, 4.46], [5.15, 0.06, 8.92], [6.45, 3.55, 9.23]], "Ge": [[13.21, 2.93, 2.85], [11.99, 13.45, 2.04], [13.25, 6.52, 1.33], [5.31, 1.82, 10.64], [12.56, 8.05, 7.25], [7.23, 6.41, 12.05], [11.03, 9.67, 1.09], [10.79, 3.65, 5.38], [1.17, 0.96, 11.79], [0.58, 7.13, 6.3], [9.97, 12.49, 6.36], [8.33, 13.91, 11.36], [5.36, 6.94, 2.74], [3.15, 13.59, 4.7], [4.97, 6.75, 11.07], [13.66, 11.69, 7.68], [9.34, 12.34, 13.02], [2.84, 6.36, 12.19], [2.74, 10.0, 12.45], [10.01, 4.05, 1.75], [3.07, 2.53, 11.45], [1.34, 13.11, 13.42], [7.66, 9.78, 6.74], [9.67, 7.23, 9.66], [10.96, 11.38, 2.94], [0.35, 13.55, 1.64], [1.47, 6.12, 10.13], [9.44, 2.32, 8.68], [6.82, 14.1, 4.24], [1.18, 13.46, 8.45], [5.51, 10.54, 3.34], [1.37, 8.35, 4.08]], "Te": [[6.5, 0.97, 12.76], [10.93, 10.82, 11.56], [1.68, 10.53, 6.58], [4.59, 0.97, 3.09], [13.19, 6.17, 10.9], [5.36, 8.3, 0.51], [4.21, 8.41, 4.63], [11.33, 7.6, 2.85], [7.48, 11.66, 0.61], [1.55, 11.97, 3.37], [1.37, 6.03, 2.58], [3.01, 4.15, 13.5], [9.44, 5.61, 6.42], [11.03, 0.03, 13.89], [3.2, 12.82, 10.08], [13.6, 2.52, 13.08], [1.94, 0.92, 6.53], [4.65, 9.36, 10.69], [0.54, 11.29, 11.67], [1.33, 1.84, 2.19], [6.99, 4.84, 0.01], [3.4, 4.67, 5.08], [0.05, 4.54, 6.62], [2.51, 3.85, 9.23], [3.69, 11.99, 13.86], [12.09, 13.62, 10.03], [5.44, 11.04, 7.38], [11.59, 1.95, 7.18], [13.71, 10.06, 1.19], [7.32, 7.77, 8.45]]}}, "density": {"method": "The volume that VASP's r²SCAN+rVV10 gave after the learned potential's quench.", "known_error": "It was about 4% under the measured density in 32 chalcogenide glasses and films.", "g_per_cm3": 5.3}, "thermal_conductivity": {"method": "Calculated by the harmonic theory of Allen and Feldman, in r²SCAN+rVV10 without spin, by our plane-wave PAW DFT code. That relaxed the cell's atoms again at its volume, to 0.003 eV/Å, and found its force constants by perturbation theory, at 300 eV and Γ. They were interpolated to 4×4×4 wavevectors. The long-ranged forces of the Born charges are left out in this cell, where the filled and empty levels at that k-point, which may be a defect's, lie within 0.5 eV, and the levels there are smeared by 0.05 eV. A mode's diffusivity sums its couplings to the others by the heat flux, and we gave that sum's delta function a Gaussian's standard deviation of 0.41 meV, which is four spacings of the lower half of the modes. The modes have Bose–Einstein statistics, and the structure is frozen at every temperature. Anharmonicity, the long free paths of sound waves, any electrons' heat and a film's interfaces are left out.", "known_error": "It usually reads low, and it failed its check on changes. For about 35 chalcogenide glasses and films at room temperature, it gave a median of about 0.75 of the measured value, and 0.6 to 1.15 for eight in ten. Most bulk selenides read about 0.7, as did Ge₂Sb₂Te₅, the best-measured film, while one laboratory's films and two Te-rich glasses mostly read high. It followed the changes among bulk Ge–Ga–Se glasses, but among like tellurides it did worse than assuming none. Other temperatures are unchecked, and many such glasses soften or crystallise below 600 K.", "at_300_k_w_per_m_k": 0.18, "along_x_y_and_z_at_300_k_w_per_m_k": [0.187, 0.184, 0.168], "by_temperature_w_per_m_k": {"100 K": 0.162, "150 K": 0.172, "200 K": 0.176, "250 K": 0.179, "300 K": 0.18, "400 K": 0.181, "500 K": 0.182, "600 K": 0.182}}, "run_times": ["r²SCAN+rVV10 relaxation, perturbation theory and Allen–Feldman sums in our DFT code (100 atoms): 924 s on 16 vCPUs (AMD EPYC)."]}